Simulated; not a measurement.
{"formula": "Cs2PdI2Br4", "space_group": "I4/mmm", "property": "relaxed structure and formation energy", "method": {"name": "r²SCAN+rVV10", "program": "dft", "known_error": "On compounds with a large volume per atom in our tests, it missed measured formation enthalpies by 0.06 eV per atom and volumes by 1.7% on average. Its competing phases and elements may have used one too. Put on one zero, their energies agreed within 0.13 meV per atom in nine of ten, but about one magnetic run in fifty ended in another state."}, "notes": ["A learned potential took the relaxation's first steps, and DFT finished it. No distortion of lower symmetry was looked for, except any that an order of spins or orbitals brings, so the crystal may be unstable against one.", "The values with spin–orbit coupling rest on a further run, with no atom moved. All the others leave it out.", "The hull is built from a list of measured and predicted phases of these elements, in the same method. Most of those were relaxed by a learned potential and then loosely by DFT, which in a few left the potential's cell as it was.", "In our tests the cohesive energies of 22 transition metals missed by 0.4 eV per atom on average, and a compound carries its elements' errors in proportion.", "With spin–orbit coupling a gap in r²SCAN+rVV10 is usually too narrow, so it needn't be nearer the real one than the gap without."], "caution": "Some of these results are doubtful; see the notes after them.", "structure": {"cell": {"a": 8.414, "c": 8.889}, "sites": [["Cs", "4d", 0, 0.5, 0.25], ["Pd", "2a", 0, 0, 0], ["I", "4e", 0, 0, 0.3382], ["Br", "8h", 0.2066, 0.2066, 0]], "relaxed_in": "r²SCAN+rVV10", "before_relaxation": {"source": "a measured one from the Crystallography Open Database", "space_group": "I4/mmm", "cell": {"a": 8.49, "c": 9.085}, "sites": [["Cs", "4d", 0, 0.5, 0.25], ["Pd", "2a", 0, 0, 0], ["I", "4e", 0, 0, 0.3482], ["Br", "8h", 0.2036, 0.2036, 0]]}}, "values": {"formation_energy_eV_per_atom": -1.12, "energy_above_hull_meV_per_atom": 0, "cohesive_energy_eV_per_atom": 2.77, "band_gap_eV": 0.64, "gap_is_direct": false, "least_direct_gap_eV": 0.86, "density_g_per_cm3": 4.99, "volume_Å3_per_atom": 34.96, "magnetic_order": "none", "formation_energy_with_spin_orbit_eV_per_atom": -1.118, "band_gap_with_spin_orbit_eV": 0.43, "least_direct_gap_with_spin_orbit_eV": 0.8, "dimensions_of_bonding": 3, "is_polar": false, "nearest_neighbours_Å": {"Pd–Br": 2.46, "I–I": 2.88, "Cs–Br": 3.75}, "neighbours": {"Cs": "8 Br at 3.75 Å and 4 I at 4.28 Å", "Pd": "4 Br at 2.46 Å and 2 I at 3.01 Å", "I": "1 I at 2.88 Å, 1 Pd at 3.01 Å (I–I–Pd 180°) and 4 Cs at 4.28 Å", "Br": "1 Pd at 2.46 Å and 4 Cs at 3.75 Å"}, "lowest_mixture_of_other_formulas": [{"formula": "Cs2PdBr6", "space_group": "Fm-3m", "share_of_atoms": 0.667, "formation_energy_eV_per_atom": -1.194, "structure_is_from": "the Materials Project"}, {"formula": "Cs2PdI6", "space_group": "Fm-3m", "share_of_atoms": 0.333, "formation_energy_eV_per_atom": -0.944, "structure_is_from": "the Materials Project"}], "energy_above_that_mixture_meV_per_atom": -9}, "measured": ["Measured at an unlisted temperature: a = 8.490 Å and c = 9.085 Å (Heines et al., Zeitschrift für anorganische und allgemeine Chemie 629, 545, 2003; COD 1535198). The relaxed volume is 3.9% smaller. In the measured cell, the relaxed fractional coordinates put every atom within 0.10 Å of its measured place. One I atom's nearest I in the measured crystal lies at 2.76 Å, and in the relaxed one those two lie 2.88 Å apart. Either the calculation or the measurement may be at fault, since published coordinates are often much less sure than the cell.", "Measured: volume 36.38 Å³/atom (diffraction)."], "notes_on_the_results": {"notes": ["With a gap as narrow as this crystal's, r²SCAN+rVV10 can put the wrong valley lowest, as it does in Ge.", "The formation energy is relative to bcc Cs, fcc Pd (ferromagnetic in r²SCAN+rVV10, unlike the real metal; the moments lower it by about 10 meV per atom), solid I₂ and solid Br₂.", "Another structure of this formula, one from the Materials Project in space group C2/m, lies 1 meV per atom above the crystal, which counts as a tie, and has nearly the same volume.", "The relaxed crystal is itself among the listed phases, one from the Materials Project, and the Materials Project or the COD lists a sample in its space group.", "No moments survive from a start with parallel spins.", "The band gap is indirect, from Γ to the zone-boundary point k = (0, 0, 1). The least direct gap lies at the zone-boundary point k = (0.5, 0.5, 0). Here k is in the reciprocal axes of the conventional cell.", "In our tests on compounds of Rh, Ir, Pd, Pt or Au with oxygen or a halogen, so narrow a gap in r²SCAN+rVV10 was typically 45 to 65% narrower than HSE06's, which may itself be too wide."]}, "run_times": {"relaxation_and_ground_state": ["r²SCAN+rVV10 single point, 3 runs (9 atoms): from 10 s (3×3×3 k-mesh, spin-polarised) to 16 s (6×6×6 k-mesh) on 4 vCPUs (AMD EPYC), summing to 36 s.", "r²SCAN+rVV10 relaxation (9 atoms, 4×4×4 k-mesh, 6 steps): 71 s on 4 vCPUs (AMD EPYC).", "r²SCAN+rVV10 relaxation (9 atoms, 5×5×5 k-mesh, 5 steps): 9 s on 16 vCPUs (AMD EPYC).", "r²SCAN+rVV10 single point with band energies (9 atoms, 72 k-points, bands at 57 k-points): 9 s on 16 vCPUs (AMD EPYC).", "r²SCAN+rVV10 single point with band energies (9 atoms, 72 k-points, bands at 10 k-points): 21 s on 4 vCPUs (AMD EPYC).", "r²SCAN+rVV10+SOC single point with band energies, 2 runs (9 atoms, 45 k-points): 10 s (bands at 10 k-points) and 13 s (with a search for the band edges over many further k-points) on 16 vCPUs (AMD EPYC).", "Together these used 19 vCPU-minutes."]}}